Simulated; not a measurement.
{"formula": "TiNi2In5", "space_group": "I4/mmm", "property": "magnetic moments under pressure", "method": {"name": "r²SCAN, from cells of slightly less and more volume with the shape and atoms relaxed, at 0 K", "program": "dft", "known_error": "In our tests of r²SCAN on three strongly magnetic metals, the net moment's fall with pressure was within 12% of the measured one in two of them, but three times too small in YFe₂, and in 29 crystals whose d ln m/d ln V was 1 or more, another meta-GGA found no magnetic order in half, and typically differed by a factor of two in the rest."}, "caution": "The crystal's structure or ground state is in some doubt; see the notes after the results.", "values": {"log_moment_slope_with_log_volume": 22.0, "hydrostatic_bulk_modulus_GPa": 93.1}, "structure": {"cell": {"a": 4.281, "c": 15.763}, "sites": [["Ti", "2a", 0, 0, 0], ["Ni", "4e", 0, 0, 0.2432], ["In", "2b", 0, 0, 0.5], ["In", "8g", 0, 0.5, 0.1459]], "relaxed_in": "r²SCAN", "starting_structure": "a guess, made by putting other elements into a structure that a learned potential had relaxed, and scaling its cell"}, "ground_state": {"method": "r²SCAN", "program": "dft", "energy_above_hull_meV_per_atom": 121, "magnetic_order": "antiferromagnetic", "kind_of_order_is_decided_in_this_method": false}, "notes_on_the_results": {"notes": ["With 2% less and more volume (steps of 0.02 in ln V), and the shape and atoms relaxed, in the same magnetic order, the pressure changes by +1.98 and −1.75 GPa, which is a bulk modulus of 93.1 GPa. Each 1% of volume changes a by 0.32% and c by 0.37%.", "The integral of the spin density's size, which is 0.08 μB per atom, changes by −46.66% when squeezed and by +41.32% when stretched, so d ln m/d ln V is 22.00.", "The remaining notes are on the crystal's structure and ground state.", "The magnetic order is undecided, since the lowest states are too close to rank with confidence. DFT often gives a metal weak moments that the real one lacks, so this one's may not be real."]}, "run_times": {"this_property": ["r²SCAN relaxation in a fixed cell, 9 runs (16 atoms, 288 k-points, spin-polarised): from 30 s (1 step) to 69 s (3 steps) on 16 vCPUs (Intel Xeon), summing to 6.9 min."]}}